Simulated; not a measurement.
{"formula": "BeCN2", "space_group": "I-4m2", "property": "Raman spectrum", "method": {"name": "harmonic modes at Γ, from force constants, Born charges and Raman tensors by perturbation theory in r²SCAN, with Placzek's formula for a powder's areas at 532 nm and 300 K, off resonance", "program": "The DFT code, with our own scripts for the modes, their symmetries and their areas", "known_error": "In our tests on 40 insulators, half of 110 measured Raman lines were met within 1.4%, and nine in ten within 7%; the line of largest area was the one that is measured strongest in 8 of 10 crystals (whose spectra we took from memory), and no efficiency was set against a measured one."}, "notes": ["Strongest means of largest area. Widths aren't calculated, and a narrow line may stand taller.", "Only a few kinds of bond are examined in naming a mode's motion, so it may also stretch others.", "Stability away from Γ wasn't calculated.", "The remaining notes are on the crystal's structure and ground state.", "The gap in r²SCAN is typically 20 to 30% too narrow, by our tests."], "caution": "The crystal's structure or ground state is in some doubt; see the notes after the results.", "structure": {"cell": {"a": 2.97, "c": 8.571}, "sites": [["Be", "2a", 0, 0, 0], ["C", "2c", 0, 0.5, 0.25], ["N", "4f", 0, 0.5, 0.1076]], "relaxed_in": "r²SCAN", "starting_structure": "a calculated one from the Alexandria database"}, "values": {"lines_allowed_by_symmetry": 6, "strongest_line_cm-1": 1376, "strongest_line_percent_of_area": 80, "strongest_line_efficiency_1e-9_per_cm_per_sr": 370, "total_efficiency_1e-9_per_cm_per_sr": 460, "lines": [{"frequency_cm-1": 368, "symmetry": "E", "area_percent_of_strongest": 23, "kinetic_energy_and_motion": "N 95%; turns CN₂ groups"}, {"frequency_cm-1": 536, "symmetry": "E", "area_percent_of_strongest": "<1", "kinetic_energy_and_motion": "Be 57%, C 40%; stretches Be–N"}, {"frequency_cm-1": 673, "symmetry": "B2", "area_percent_of_strongest": "<1", "kinetic_energy_and_motion": "Be 81%, N 17%; stretches Be–N"}, {"frequency_cm-1": 727, "symmetry": "E", "area_percent_of_strongest": 1, "kinetic_energy_and_motion": "N 45%, C 36%, Be 19%; bends CN₂ groups"}, {"frequency_cm-1": 1376, "symmetry": "A1", "area_percent_of_strongest": 100, "kinetic_energy_and_motion": "N 100%; stretches C–N symmetrically"}, {"frequency_cm-1": 2151, "symmetry": "B2", "area_percent_of_strongest": "<1", "kinetic_energy_and_motion": "C 73%, N 26%; stretches C–N antisymmetrically"}], "optical_modes_by_where_symmetry_allows_them": {"Raman": "A1", "Raman and infrared": "2B2 + 3E"}, "mean_electronic_permittivity": 3.49}, "ground_state": {"method": "r²SCAN", "program": "dft", "energy_above_hull_meV_per_atom": 57, "magnetic_order": "none"}, "notes_on_the_results": {"notes": ["In the vibration at 1376 cm⁻¹, with the largest move of an atom taken as 0.1 Å, the first-order changes of length include +0.10 Å for C–N (1.22 Å long) and −0.05 Å for Be–N (1.75 Å long).", "Polar modes are given at their transverse frequencies, with only the Raman area that is scattered within about 15 cm⁻¹ of those. Their longitudinal and oblique waves scatter at other frequencies, up to 2307 cm⁻¹, and are left out of the lines, the total and the shares.", "The remaining notes are on the crystal's structure and ground state.", "The crystal lies 57 meV per atom above another structure of this formula, one from our own calculations in space group Cmc2_1."]}, "run_times": {"this_property": ["r²SCAN DFPT Γ-point phonons, permittivity and Born charges with their ground state (4 atoms, 243 k-points, further k-points of its own for the field's response): 11 s on 4 vCPUs (AMD EPYC).", "r²SCAN DFPT Raman tensors and χ⁽²⁾ with their ground state (4 atoms, 72 k-points, 576-point k-mesh for the density and further k-points of its own for the field's response): 15 s on 16 vCPUs (AMD EPYC).", "Together these used 4.7 vCPU-minutes."]}}